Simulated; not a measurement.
{"formula": "Al2RhBr8", "space_group": "C2/m", "property": "relaxed structure and formation energy", "method": {"name": "r²SCAN+rVV10", "program": "dft", "known_error": "On crystals of molecules or chains in our tests, it missed measured formation enthalpies by 0.07 eV per atom and volumes by 3% on average. Its competing phases and elements may have used any of our builds. Put on one zero, their energies agreed within 0.13 meV per atom in nine of ten, but about one magnetic run in fifty ended in another state."}, "notes": ["The hull is built from a list of measured and predicted phases of these elements, in the same method. Most of those were relaxed by a learned potential and then loosely by DFT, which in a few left the potential's cell as it was.", "In our tests the cohesive energies of 22 transition metals missed by 0.4 eV per atom on average, and a compound carries its elements' errors in proportion.", "A label such as Br1 counts that element's sites, in the structure's order.", "The formation energy is relative to fcc Al, fcc Rh and solid Br₂.", "Our list of phases has no other structure of this formula, so none was compared.", "Its gap is called direct or indirect in the zone of the magnetic cell, which is twice as large as the crystal's primitive cell and folds its bands.", "Without a U, the gap in r²SCAN+rVV10 of a compound with moments on an open d shell can be several times too narrow.", "The calculation leaves out spin–orbit coupling, which is strong on Rh, and can change or remove the moments, and with them the order and any gap.", "r²SCAN+rVV10 can choose the wrong magnetic order, or give one to a crystal that really has none."], "caution": "Some of these results are doubtful; see the notes after them.", "values": {"formation_energy_eV_per_atom": -0.987, "energy_above_hull_meV_per_atom": 61, "cohesive_energy_eV_per_atom": 3.27, "band_gap_eV": 1.23, "gap_is_direct": true, "least_direct_gap_eV": 1.23, "density_g_per_cm3": 4.02, "volume_Å3_per_atom": 29.87, "magnetic_order": "antiferromagnetic", "kind_of_order_is_decided_in_this_method": false, "net_moment_μB_per_formula_unit": 0.0, "dimensions_of_bonding": 1, "is_polar": false, "nearest_neighbours_Å": {"Al–Br": 2.26, "Rh–Br": 2.51}, "neighbours": {"Al": "4 Br (1 at 2.26, 1 at 2.30 and 2 at 2.36 Å) [AlBr₄ tetrahedron, angles 96 to 113°]", "Rh": "6 Br (4 at 2.51 and 2 at 2.84 Å) [RhBr₆ octahedron, uneven bonds]", "Br1": "1 Al at 2.30 Å and 1 Rh at 2.84 Å (Al–Br–Rh 125°)", "Br2": "1 Al at 2.26 Å", "Br3": "1 Al at 2.36 Å and 1 Rh at 2.51 Å (Al–Br–Rh 86°)"}, "shortest_distances_of_other_pairs_Å": {"Al–Rh": 3.34}, "lowest_mixture_of_other_formulas": [{"formula": "AlBr3", "space_group": "C2/m", "share_of_atoms": 0.485, "formation_energy_eV_per_atom": -1.246, "structure_is_by_analogy": true}, {"formula": "AlRhBr6", "space_group": "C2", "share_of_atoms": 0.485, "formation_energy_eV_per_atom": -0.916, "structure_is_by_analogy": true}, {"formula": "Rh", "share_of_atoms": 0.03}], "energy_above_that_mixture_meV_per_atom": 61}, "structure": {"cell": {"a": 13.258, "b": 7.924, "c": 6.256, "beta": 89.26}, "sites": [["Al", "4i", 0.1779, 0, 0.617], ["Rh", "2a", 0, 0, 0], ["Br", "4i", 0.1769, 0, 0.2501], ["Br", "4i", 0.3398, 0, 0.7262], ["Br", "8j", 0.0808, 0.2212, 0.7658]], "relaxed_in": "r²SCAN+rVV10", "before_relaxation": {"source": "a calculated one from the Alexandria database", "space_group": "C2/m", "cell": {"a": 12.27, "b": 10.235, "c": 6.429, "beta": 92.73}, "sites": [["Al", "4i", 0.1993, 0, 0.6493], ["Rh", "2a", 0, 0, 0], ["Br", "4i", 0.1903, 0, 0.2878], ["Br", "4i", 0.3765, 0, 0.7677], ["Br", "8j", 0.0945, 0.1718, 0.7899]]}}, "notes_on_the_results": {"notes": ["DFT reaches this structure both by itself and after a learned potential has taken the relaxation's first steps. No distortion of lower symmetry was looked for, except any that an order of spins or orbitals brings, so the crystal may be unstable against one.", "The lowest orders that were compared lie within 1 meV per magnetic atom of each other, so in this method the crystal would order only below about 10 K, if at all, unless other pairs of spins couple more strongly.", "The crystal's relaxation moved far from the starting structure.", "Through its 4 Br, Al shares an edge with 1 Rh, and a corner with 1 Rh. Through its 6 Br, Rh shares edges with 2 Al, and corners with 2 Al.", "The strongest bonds, judged by their lengths, form chains, and the shortest contact between those is Br–Br at 3.90 Å.", "The AlBr₃ in the mixture lies 26 meV per atom below a measured form, which is in space group P2_1/c (COD 1557154).", "The magnetic order is undecided, since the lowest states are too close to rank with confidence.", "The gap depends on the order: in r²SCAN+rVV10 and on the same k-points, another state, with a net moment of 1.0 μB per formula unit, has a gap that is 0.08 eV narrower."]}, "run_times": {"relaxation_and_ground_state": ["The learned potential PET-MAD, first guess at the structure, which DFT may not use (11 atoms): 20 s on 4 vCPUs (AMD EPYC).", "r²SCAN+rVV10 single point, 8 runs (11 atoms): from 6 s (24 k-points, light settings) to 18 s (30 k-points, spin-polarised) on 4 vCPUs (Intel Xeon), summing to 86 s.", "r²SCAN+rVV10 single point, 11 runs (spin-polarised, light settings): from 7 s (22 atoms, 15 k-points) to 18 s (22 atoms, 18 k-points) on 16 vCPUs (Intel Xeon), summing to 1.9 min.", "r²SCAN+rVV10 relaxation, 6 runs (spin-polarised): from 9 s (11 atoms, 24 k-points, 2 steps) to 27 s (22 atoms, 72 k-points, 2 steps) on 16 vCPUs (Intel Xeon), summing to 1.9 min.", "r²SCAN+rVV10 single point with band energies, 2 runs (22 atoms, 72 k-points, spin-polarised): 41 s (bands at 47 k-points) and 53 s (bands at 38 k-points) on 16 vCPUs (Intel Xeon).", "Together these used 93 vCPU-minutes."]}}